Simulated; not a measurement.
{"formula": "CuNi2Mn3(PO4)6", "space_group": "P1", "property": "band gap", "method": {"name": "HSE06, without phonons or spin–orbit coupling", "program": "dft", "known_error": "In our tests on 44 magnetic insulators of 3d metals, HSE06 missed the measured gap, mostly an edge of absorption, by 0.7 eV on average, and was usually too wide."}, "notes": ["The least direct gap is taken within one spin.", "HSE06's band edges were sought on its k-mesh, at points where the ground state's bands lie at or near their edges, and where its own levels pointed to a narrower gap. So a place that symmetry doesn't fix is usually taken from those bands, and is only rough.", "HSE06 can hold up moments and open a false gap in a compound that is really a metal, as many with one d electron or a mixed valence are.", "Coordinates of k are in the reciprocal axes of the conventional cell.", "The remaining notes are on the crystal's structure and ground state.", "r²SCAN binds monovalent Cu in oxides too weakly against divalent Cu and the metal, by about 0.1 eV for each Cu atom in our test against measurement. So it makes Cu₂O unstable against CuO and Cu, though the real one is stable.", "r²SCAN+U can choose the wrong magnetic order, or give one to a crystal that really has none.", "With a U, an order of the d orbitals can distort a crystal far more than it really does."], "caution": "The crystal's structure or ground state is in some doubt; see the notes after the results.", "structure": {"cell": {"a": 8.244, "b": 8.302, "c": 8.367, "alpha": 60.47, "beta": 61.11, "gamma": 61.23}, "sites": [["Cu", "1a", 0, 0, 0], ["Ni", "1a", 0.1399, 0.1408, 0.141], ["Ni", "1a", 0.6408, 0.6415, 0.6394], ["Mn", "1a", 0.2801, 0.2836, 0.2819], ["Mn", "1a", 0.4971, 0.5006, 0.5002], ["Mn", "1a", 0.7774, 0.7849, 0.7852], ["P", "1a", 0.0991, 0.6797, 0.3881], ["P", "1a", 0.1837, 0.6008, 0.8908], ["P", "1a", 0.3881, 0.1023, 0.6806], ["P", "1a", 0.5949, 0.8938, 0.188], ["P", "1a", 0.6805, 0.3926, 0.1043], ["P", "1a", 0.8901, 0.1848, 0.6012], ["O", "1a", 0.0214, 0.6335, 0.8312], ["O", "1a", 0.0541, 0.2014, 0.3988], ["O", "1a", 0.1008, 0.8785, 0.2238], ["O", "1a", 0.1424, 0.5219, 0.3164], ["O", "1a", 0.1635, 0.7603, 0.9424], ["O", "1a", 0.1976, 0.3975, 0.0586], ["O", "1a", 0.2252, 0.0994, 0.8772], ["O", "1a", 0.254, 0.6313, 0.4702], ["O", "1a", 0.3204, 0.1437, 0.5203], ["O", "1a", 0.3885, 0.5708, 0.7293], ["O", "1a", 0.3915, 0.0595, 0.2066], ["O", "1a", 0.4689, 0.2568, 0.6345], ["O", "1a", 0.52, 0.3254, 0.1397], ["O", "1a", 0.5479, 0.9, 0.6967], ["O", "1a", 0.5692, 0.7294, 0.3932], ["O", "1a", 0.6188, 0.8365, 0.0323], ["O", "1a", 0.6339, 0.4674, 0.2604], ["O", "1a", 0.6959, 0.556, 0.9016], ["O", "1a", 0.727, 0.389, 0.573], ["O", "1a", 0.7571, 0.949, 0.162], ["O", "1a", 0.8301, 0.0215, 0.6355], ["O", "1a", 0.8786, 0.2298, 0.0983], ["O", "1a", 0.8971, 0.6945, 0.5422], ["O", "1a", 0.9452, 0.1617, 0.7595]], "relaxed_in": "r²SCAN+U (U = 2.4 eV on Ni and 1.7 eV on Mn)", "starting_structure": "a calculated one from the Materials Project"}, "values": {"band_gap_eV": 0.87, "gap_type": "indirect", "valence_top_at": "zone-boundary point k = (0.5, 0.5, 0.5)", "conduction_bottom_at": "Γ", "least_direct_gap_eV": 1.06, "least_direct_gap_at": "near k = (0.39, 0.02, 0.41)", "sizes_of_the_largest_moments_within_atomic_spheres_μB": {"Mn": 3.26, "Ni": 1.76, "Cu": 1.2}}, "ground_state": {"method": "r²SCAN+U", "program": "dft", "energy_above_hull_meV_per_atom": 54, "band_gap_eV": 0.0, "magnetic_order": "ferrimagnetic", "kind_of_order_is_decided_in_this_method": false}, "notes_on_the_results": {"notes": ["Both edges belong to the majority spin.", "The structure was relaxed as a metal's, since r²SCAN+U leaves it no gap.", "The remaining notes are on the crystal's structure and ground state.", "The crystal's relaxation began in space group R3 with 36 atoms in the primitive cell, and didn't keep that symmetry.", "The magnetic order is undecided, since the lowest states are too close to rank with confidence.", "The ground state's Fermi level lies about 0.3 eV above a gap of about 0.7 eV, with 1 electron between them for every 36 atoms.", "The crystal comes out as a metal with its U, which suits insulators: a U favours moments, and an order of charges or orbitals that would open a gap can be missed."]}, "run_times": {"this_property": ["HSE06 single point with band energies, 4 runs (36 atoms, 36 k-points, spin-polarised): from 2.5 min (bands at 7 k-points) to 4.7 min (bands at 8 k-points) on 32 vCPUs, summing to 13 min.", "PBEsol+U single point, 6 runs (36 atoms, 8 k-points, spin-polarised): 29 to 37 s each on 4 vCPUs (AMD EPYC), summing to 3.5 min.", "PBEsol+U search for the lowest filling of the orbitals (36 atoms, 8 k-points, spin-polarised, light settings): 54 s on 4 vCPUs (AMD EPYC).", "Together these used 7.2 vCPU-hours."]}}